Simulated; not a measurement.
{"film": "TiN", "face": "TiN(100)", "precursor": "Ti(N(CH3)2)2Cl2", "co_reactants": ["N2H4"], "about": "A calculated cycle of thermal atomic layer deposition (ALD), in growth on one face of the film itself, so it says nothing of nucleation on another material. Its values are calculated, and use a measurement only where they say so. The precursor and the process may never have been tried, and volatility wasn't calculated. * marks an adsorbed species, (g) a gas and (s) a solid. Formulas show which atoms are joined, and no multiple bonds.", "caveat": "In rev-vdW-DF2's tests of this slab with Cl, CO and an adatom, a finer k-mesh than the energies' moved an energy of adsorption by up to 0.03 eV (1.4%), a wider cell (where the site was the same) by 0.010 eV (0.5%), and more held layers by 0.12 eV (6.2%), where the percentages are of those energies' mean size. Its low work function can bring the program's warning of density in the vacuum, but 7.5 Å more vacuum moved the energies of NH₃, NH₂ and Br by under 0.001 eV (0.1% of their binding). Vibrations are taken on a rigid slab, so by the reduced mass the stretch of a bond to one of its N, other than H's, can be a quarter or more too low.", "series": ["Thermal ALD on TiN(100) with N2H4, in which the metal's precursor changes", "Thermal ALD on TiN(100) from Ti(N(CH3)2)2Cl2, in which the co-reactant changes", "Thermal ALD from Ti(N(CH3)2)2Cl2 and N2H4, in which the film or its face changes"], "conditions": "Ti(N(CH3)2)2Cl2 at 10 Pa for 2 s, then N2H4 at 100 Pa for 10 s, each followed by 5 s in vacuum.", "method": {"slab": "The slab was cut from the crystal at rev-vdW-DF2's lattice (a = 4.230 Å), and is 6.4 Å thick, with its lowest 50% of atoms held and N and Ti outermost. In rev-vdW-DF2 it had the lowest surface energy of 6 endings with the film's own formula, of 6 low-index faces that aren't polar, each in its smallest cell.", "dft": "Plane-wave PAW DFT in our DFT code. Each adsorbed fragment and each step was calculated alone on a slab about 11 to 14 Å wide. Learned potentials proposed poses and paths, and rev-vdW-DF2 gave the structures and the adsorbates' harmonic vibrations. r²SCAN+rVV10, optB88-vdW and RPBE are single points on those. optB88-vdW is close kin to rev-vdW-DF2, so their agreement shows little. RPBE has no dispersion, and can leave a molecule unbound on those structures, which acts as a false barrier to its landing, so its kinetics means little for bulky precursors.", "network": "The steps were listed by rule: the loss of each ligand, the scissions of small fragments, chosen transfers of H and of ligands, and the ways to volatile products. A step outside that list may be faster. A metal complex or silane that any of our cycles doses is taken only in the pose in which it lands, even where a step makes it on the face. Some have a form that is lower by 0.2 to about 2 eV, so such a step can be far too slow. A larger ligand breaks down only by the one or two routes that a rough search with the learned potential PET-MAD found easiest, and takes H in one order. That choice matters: for one Ru precursor, adding other cycles' carbon fragments cut the growth 7 to 600 times, and the precursor's own deposition thousands of times. On a nitride the metal can also take one NH3, or a fragment of it, which may have fewer H as ligands leave. It keeps that while its other ligands leave in one assumed order. The metal and its N then join a nitride as at a kink, bare or with one adsorbed O, or in the further run with one halogen, and nitrides can grow in every run. No N bridges two adsorbed metal atoms, and the slab's own N can be bonded to, but leaves only by way of the solid. An amine or a hydrazine gives the metal N only by breaking on the face. For crowding, species with only N, H and the metal count as a co-reactant's, whichever reactant brought their N.", "rates": "Harmonic transition-state theory, on the adsorbates' own modes less a saddle's lowest, with those under 50 cm⁻¹ raised to that, and ideal gases with their full entropy. There's no tunnelling, and equivalent paths count once. Diffusion and a molecule's landing in its adsorbed state are assumed to have no barrier. An atom joins or leaves a solid, with no barrier, as a bare adatom. On a flat face a lone one usually lies well above the solid, so the last ligand may leave more easily at a real step or island. A metal atom can also do so with one of the face's O, as at a kink, and in a further run with one halogen. Either can give etching, which may or may not be real. Where DFT's layers of a compound film's own elements, or of Al or Zn, gather into islands, atoms also pass straight between those and the solids, which can speed etching as well as growth, though a step's values are a lone adatom's. Other atoms first have to leave theirs.", "simulation": "Our own mean-field rate equations, with 15 sites a nm² and nothing fitted to measurements, ran from the clean face for up to 100 cycles. Residues can go on building up for thousands, so even a growth that isn't marked as still changing may later fall, or stop. By-products never return, one with a metal, Si or B but no C or H leaves no faster than its vapour pressure in that functional allows (where it isn't also a reactant, and the calculated solids and 100 Pa of O2 can make it up; RPBE's is often many powers of ten above the others', and can give false etching), and the face keeps its structure. In a cycle, residues stay on top and block the face, and a solid that their chemical potentials favour is only noted. The precursor was also run by itself, on the steps that all its cycles on this face share, and once more with its metal's carbides, nitrides, oxides and phosphides free to grow and one atomic layer of the film within reach. Any carbon of its own can also become graphite, with no barrier, in a third such run, and in no other. In those three its own O, and its N except on a nitride, are crowded as its other fragments are. No other solid has a surface of its own, so the model can miss the growth of an oxide that ends a real window. The cycles ended sooner only where they repeated exactly, or were very slow to integrate. Any others are marked as still changing if their deposit varied by over 5% plus 0.005 atoms a nm² in the last 30, unless they swing. A swing's mean can depend on the time steps. The metal and each calculated compound of the film's two elements can grow, with no barrier to nucleation or to mixing, though a bare metal atom reaches a compound only through its pure solid, and one atomic layer of the earlier film can react in each cycle, or in the whole of a reactant's run by itself. Many windows rest on that depth. Bare foreign adatoms that are under 1e-20 a site name no solid, unless the face also holds islands of them, or bare carbon chains.", "crowding": "A fragment's binding weakens as in DFT's layers of it, or of one with the same two or more atoms other than H, and steeply beyond the densest, which a small cell can make too sharp for a large ligand. Any other, and NH3, is raised by the layer's spreading pressure times its van der Waals footprint, and if it's volatile by at most its binding. Any attraction in DFT's layers is left out, unless single atoms gather into islands. A gas with a calculated vapour pressure counts as volatile above 1e-4 Pa, a sharp switch that can itself start or stop the growth. Only this cycle's own layers lend their curves, so another cycle on this face may crowd the same fragment differently. A molecule that may lie on top of the layer takes almost no room, so one that evaporates slowly can pile up past a layer. A metal complex's saddle is raised as its reactants are, and any other by the mean of its two sides. There are no hydrogen bonds between unlike species, so NH3 and H2O are hindered too much. In 5678 of our rev-vdW-DF2 calculations of a fragment or a saddle in a layer of another, made after this rule was chosen, the mean rise was 0.52 eV, and 0.80 eV by this rule, whose mean error was 0.50 eV (77% of the rises' mean size). 40% of those layers were of O, CO, Cl or F, and 75% on pure metals. A full layer can jam, since a step's products need their whole size in it, which can give a false lack of growth. Growth can be very sensitive to those sizes: making one residue 7% smaller cut one cycle's a hundredfold, and giving fragments that differ only in H their own sizes, in place of one, moved some onsets by over 200 K, in several functionals alike. The model also assumes that H crowds only H, that bare metal atoms crowd only each other, that a co-reactant's own O, N, halogen, Si, B, Al or Zn species crowd only each other (but for O beside a halide or oxide precursor), and that all the rest crowd each other. In DFT's layers those groups do crowd each other. The assumption stands in for a real layer's defects and for reactions on top of it, so the groups' amounts can add up to more than a real face holds. One further run has a single group. Where a layer was calculated in two cells, and its lone fragment binds more strongly in the wider one than in the narrower, that gain is left out, as is any smaller repulsion."}, "checks_against_measurements": ["This model missed our pass mark against published processes (70% of each outcome right, and temperatures within 50 K, better than guessing their median and 75% in order). So did an earlier version, whose cases guided its changes. It ran at its own doses, on flat faces, and is fitted to no case, but wasn't built blind to any. Growth counted, self-limited or not, at any temperature that the paper tried, unless one foreign solid stayed favoured. The figures are rev-vdW-DF2's. Its new cases are too few for a pass. Of 6 processes that grew the metal, it grew it in 3, but all of those are just old cases with one more dose. In 6 that grew an oxide or a nitride, it grew no metal, but nothing else either. For 7 precursors, its temperatures of decomposition were a mean 219 K from the published ones (42% of the absolute temperature; +162 K with its sign), or 120 K (23%; +40 K) if their carbon can become graphite, against 85 K for guessing their median. Many of the published ones are only upper bounds, and one is disputed. On the old cases, which are no test of the changes, it grew the metal in 19 of the 24 that did (RPBE in 4, and rev-vdW-DF2 in 2 if every adsorbate crowds every other), and wrongly in 3 of the 11 that didn't. It was off by 78 K (16%; +58 K) in 18 lowest reported temperatures of growth, against 47 K for guessing, and by 267 K (50%; +255 K) in 8 of decomposition, or 126 K (24%; +37 K) with graphite, against 86 K. Temperatures outside 50 to 650 °C count as those ends, and without graphite 9 of the 15 precursors didn't decompose below 650 °C. Most of the processes that grew the metal burn the ligands of Ru, Rh or Ir, and none confirms the model's growth from a chloride, or of a silicide or an aluminide.", "The model also missed our pass mark on published processes for Co, Cu, Ni, Pt, W and four nitrides, with no silicide or aluminide among them. They were listed beforehand, but the model was then changed after runs on closely related cycles, and a few weren't calculated. In rev-vdW-DF2 it grew the metal in 13 of 15 that did (7 if every adsorbate crowds every other, and 4 in RPBE), though two of those were only a Cu precursor's own decomposition. The count stayed at 13 until more of nitrogen's steps were added, which made it 14, but that came after these results had been seen, so the gain is no test. It grew the metal in just 2 of 12 more that had been set aside as poorer tests. It grew a conducting nitride in 2 of 10 that did, and only from 450 °C. Of 28 that gave an oxide, another nitride or nothing, it wrongly grew the conductor in 11 (4 with that crowding), and nothing in 14. With O₂ or O₃ as the only co-reactant, all 12 processes of Co, Cu, Ni and W really gave oxides, but it gave the metal in 7. It was off by a mean 122 K (23% of the absolute temperature; +89 K with its sign) in 11 lowest reported temperatures of growth, most of all on the nitrides, against 79 K for guessing their median. In 11 temperatures of decomposition, many only bounds and none on Cu or Ni, it was off by 264 K (51%; +264 K), or 135 K (26%; +84 K) with graphite, against 66 K. Those figures count as 650 °C the 2 that didn't grow below that, and the 7 that didn't decompose (1 with graphite).", "Against the tabulated enthalpies of 26 whole reactions of 12 precursors (halides, carbonyls and RuO₄), for each molecule of precursor, the mean absolute error was 1.57 eV (47% of the mean size) in rev-vdW-DF2, 1.59 (47%) in r²SCAN+rVV10, 1.94 (57%) in optB88-vdW and 1.76 (52%) in RPBE. Every one was too far uphill in every method, so the methods' spread doesn't show this error. VASP repeated three of them in all but RPBE, and was a further 0.05 to 0.36 eV uphill (2% to 13% of the error). In rev-vdW-DF2, 93 differences between them of over 0.3 eV (5.1 on average) were 15% off, and 95% had the right sign. So rev-vdW-DF2 missed our pass mark (0.5 eV and 15%). For 3 that burn two precursors' ligands, the mean absolute error was 5.53 eV (8.9% of the mean size) in rev-vdW-DF2, 4.46 (7.1%) in r²SCAN+rVV10, 5.67 (9.1%) in optB88-vdW and 4.88 (7.8%) in RPBE. So rev-vdW-DF2 missed our pass mark (the same).", "Against 15 barriers of small molecules on Ru, Rh, Ir and NiAl, derived from measurements (three are those of functionals that match molecular beams, one of them RPBE), the mean absolute error was 0.41 eV (46% of the mean size) in rev-vdW-DF2, 0.50 (55%) in r²SCAN+rVV10, 0.35 (39%) in optB88-vdW and 0.16 (18%) in RPBE. On average rev-vdW-DF2 put the 7 from the gas 0.56 eV (77%) too low, the 5 splittings on the surface 0.29 eV (31%) too low and the 3 recombinations 0.28 eV (22%) too high. In rev-vdW-DF2, 29 differences between them of over 0.2 eV (0.87 on average) were 58% off, and 86% had the right sign. So rev-vdW-DF2 missed our pass mark (0.2 eV and 25%, with differences under 50% off and 85% right in sign). RPBE met it. Trends between faces are barely tested. No measured case had a halogen, a precursor or a large ligand, or was on Mo or a silicide.", "Against 9 binding energies of H, O and small molecules on Ru, Rh and Ir, derived from measurements, the mean absolute error was 0.33 eV (29% of the mean size) in rev-vdW-DF2, 0.49 (43%) in r²SCAN+rVV10, 0.33 (29%) in optB88-vdW and 0.29 (25%) in RPBE. In rev-vdW-DF2, all of them were too strong. RPBE's error is mostly that of NH₃ and two alkanes, which it binds too weakly or not at all. In rev-vdW-DF2, 7 differences between them of over 0.2 eV (0.61 on average) were 25% off, and 100% had the right sign. So rev-vdW-DF2 missed our pass mark (0.2 eV and 25%, with differences under 50% off and 85% right in sign). Trends between faces are barely tested. No measured case had a halogen, a precursor or a large ligand, or was on Mo or a compound."], "this_network": {"fragments": 93, "steps": {"with a saddle": 175, "with no saddle on their lowest proposed path": 4, "with an estimated top": 10, "dropped, since a fragment of theirs falls apart by itself": 2, "left out for want of a value": 4}, "layers": 14, "left_out": ["Ti(N(CH3)2)2Cl2* + H* → Ti(N(CH3)2)2Cl* + HCl*", "Ti(N(CH3)2)2(NH2)Cl2* + H* → Ti(N(CH3)2)2(NH2)Cl* + HCl*", "Ti(N(CH3)2)2(NH)Cl* + H* → Ti(N(CH3)2)2(NH)* + HCl*", "Ti(N(CH3)2)2NCl* + H* → Ti(N(CH3)2)2N* + HCl*"]}, "how_steps_are_given": "Each functional's list is the reaction energy and the barrier (electronic, in eV), and log10 of the rate constant per second at 200, 300 and 400 °C. All are for the bare face, and count from reactants that lie apart, so crowding changes them. A rate is the constant times each reactant's coverage, and a landing's is for one site at its dose's pressure. The bonds and the prefactor are rev-vdW-DF2's, and the prefactor goes with the electronic barrier at 300 °C. The lists of fastest steps rank only scissions, chosen transfers and desorption, and not additions or most other reverse steps, which may be faster.", "cycle": {"simulation": "rev-vdW-DF2's at 400 °C", "outcome": "no growth of TiN", "route": "A closed route for one unit of film, which doesn't run at any useful rate. It's pieced together from the commonest steps in any of that simulation's cycles, with a preference for taking up a co-reactant and for ordinary by-products.", "net": {"reaction": "Ti(N(CH3)2)2Cl2(g) + 3/2 N2H4(g) → TiN(s) + 2 CH3NCH2(g) + 2 HCl(g) + 2 NH3(g)", "electronic energy, and free energy at 200, 300 and 400 °C with each gas at 1 bar, in eV": {"rev-vdW-DF2": [0.35, -2.34, -2.81, -3.27], "r²SCAN+rVV10": [0.52, -2.17, -2.64, -3.11], "optB88-vdW": [0.44, -2.25, -2.72, -3.18], "RPBE": [0.35, -2.35, -2.81, -3.28]}, "agreement": "The functionals agree on the sign at 300 °C, where they differ by up to 0.17 eV, or 6% of its mean size."}, "doses": [{"dose": "Ti(N(CH3)2)2Cl2", "sum": "Ti(N(CH3)2)2Cl2(g) + TiCl4* → 2 TiCl2* + 2 CH3NCH2(g) + 2 HCl(g)", "steps": [{"step": "Ti(N(CH3)2)2Cl2(g) → Ti(N(CH3)2)2Cl2*", "rev-vdW-DF2": [-3.38, 0.0, 3.7, 3.7, 3.7], "r²SCAN+rVV10": [-3.93, 0.0, 3.7, 3.7, 3.7], "optB88-vdW": [-3.62, 0.0, 3.7, 3.7, 3.7], "RPBE": [-0.64, 0.0, 0.3, -0.7, -1.3]}, {"step": "Ti(N(CH3)2)2Cl2* → Ti(CH3NCH2)(N(CH3)2)Cl2* + H*", "rev-vdW-DF2": [1.1, 1.7, -2.7, 0.2, 2.3], "r²SCAN+rVV10": [0.97, 1.84, -4.2, -1.0, 1.2], "optB88-vdW": [1.06, 1.74, -3.1, -0.1, 2.0], "RPBE": [0.81, 1.34, 1.2, 3.4, 5.0], "bonds_at_the_saddle": "C–H 1.74 Å", "log10_prefactor": 15.2}, {"step": "Ti(CH3NCH2)(N(CH3)2)Cl2* → Ti(N(CH3)2)Cl2* + CH3NCH2*", "rev-vdW-DF2": [1.05, 1.12, 1.7, 3.9, 5.3], "r²SCAN+rVV10": [1.33, 1.33, 0.3, 2.7, 4.3], "optB88-vdW": [1.05, 1.08, 2.2, 4.2, 5.7], "RPBE": [0.88, 1.15, 1.5, 3.6, 5.2], "bonds_at_the_saddle": "Ti–C 3.49 Å", "log10_prefactor": 13.7}, {"step": "Ti(N(CH3)2)Cl2* → TiCl2* + N(CH3)2*", "rev-vdW-DF2": [0.99, 1.64, -4.4, -1.4, 0.7], "r²SCAN+rVV10": [0.91, 1.63, -4.2, -1.2, 0.9], "optB88-vdW": [0.94, 1.6, -3.9, -1.0, 1.1], "RPBE": [0.69, 1.58, -3.7, -0.8, 1.2], "bonds_at_the_saddle": "Ti–N 3.40 Å", "log10_prefactor": 13.1}, {"step": "TiCl4* → TiCl3* + Cl*", "rev-vdW-DF2": [0.96, 1.23, 0.3, 2.6, 4.2], "r²SCAN+rVV10": [0.88, 1.3, -0.5, 1.9, 3.6], "optB88-vdW": [0.92, 1.2, 0.5, 2.8, 4.3], "RPBE": [0.67, 1.13, 1.3, 3.4, 4.9], "bonds_at_the_saddle": "Ti–Cl 3.87 Å", "log10_prefactor": 13.4}, {"step": "TiCl3* → TiCl2* + Cl*", "rev-vdW-DF2": [0.54, 0.9, 2.9, 4.6, 5.8], "r²SCAN+rVV10": [0.53, 0.97, 2.2, 4.0, 5.3], "optB88-vdW": [0.49, 0.87, 3.3, 4.9, 6.0], "RPBE": [0.41, 0.93, 2.7, 4.4, 5.6], "bonds_at_the_saddle": "Ti–Cl 3.52 Å", "log10_prefactor": 12.5}, {"step": "N(CH3)2* → CH3NCH2* + H*", "rev-vdW-DF2": [1.05, 1.05, 2.9, 4.5, 5.7], "r²SCAN+rVV10": [1.1, 1.1, 2.2, 3.9, 5.2], "optB88-vdW": [1.01, 1.01, 3.1, 4.7, 5.8], "RPBE": [1.11, 1.14, 1.1, 3.1, 4.4], "bonds_at_the_saddle": "C–H 2.22 Å", "log10_prefactor": 13.7}, {"step": "CH3NCH2* → CH3NCH2(g)", "times": "2", "rev-vdW-DF2": [1.04, 1.04, 6.4, 8.1, 9.3], "r²SCAN+rVV10": [1.16, 1.16, 5.1, 7.0, 8.4], "optB88-vdW": [1.13, 1.13, 5.5, 7.3, 8.7], "RPBE": [0.27, 0.27, 13.0, 13.1, 13.1], "log10_prefactor": 17.3}, {"step": "Cl* + H* → HCl(g)", "times": "2", "note": "No minimum was found for HCl*, whose pieces stand for it.", "rev-vdW-DF2": [1.44, 1.44, -0.1, 2.5, 4.3], "r²SCAN+rVV10": [1.84, 1.84, -4.4, -1.0, 1.3], "optB88-vdW": [1.62, 1.62, -2.1, 0.9, 3.0], "RPBE": [1.11, 1.11, 3.4, 5.4, 6.8], "log10_prefactor": 15.2}]}, {"dose": "N2H4", "sum": "2 TiCl2* + 3/2 N2H4(g) → TiN(s) + TiCl4* + 2 NH3(g)", "steps": [{"step": "N2H4(g) → N2H4*", "times": "3/2", "rev-vdW-DF2": [-1.09, 0.0, 5.2, 5.1, 5.1], "r²SCAN+rVV10": [-1.19, 0.0, 5.2, 5.1, 5.1], "optB88-vdW": [-1.13, 0.0, 5.2, 5.1, 5.1], "RPBE": [-0.27, 0.0, 3.2, 2.9, 2.8]}, {"step": "TiCl2* → TiCl* + Cl*", "rev-vdW-DF2": [1.5, 1.65, -4.6, -1.6, 0.6], "r²SCAN+rVV10": [1.35, 1.62, -4.3, -1.3, 0.8], "optB88-vdW": [1.45, 1.61, -4.2, -1.2, 0.9], "RPBE": [1.32, 1.55, -3.5, -0.7, 1.3], "bonds_at_the_saddle": "Ti–Cl 4.03 Å", "log10_prefactor": 12.9}, {"step": "N2H4* → 2 NH2*", "times": "3/2", "rev-vdW-DF2": [-1.46, 0.41, 9.9, 10.5, 10.9], "r²SCAN+rVV10": [-1.8, 0.47, 9.2, 10.0, 10.5], "optB88-vdW": [-1.63, 0.35, 10.5, 11.0, 11.4], "RPBE": [-1.76, 0.4, 10.0, 10.6, 11.0], "bonds_at_the_saddle": "N–N 1.79 Å", "log10_prefactor": 14.1}, {"step": "TiCl* → Ti* + Cl*", "rev-vdW-DF2": [1.01, 1.15, 0.5, 2.6, 4.1], "r²SCAN+rVV10": [1.28, 1.28, -1.0, 1.5, 3.2], "optB88-vdW": [1.01, 1.12, 0.7, 2.8, 4.3], "RPBE": [1.09, 1.15, 0.4, 2.6, 4.1], "bonds_at_the_saddle": "Ti–Cl 3.52 Å", "log10_prefactor": 12.7}, {"step": "TiCl2* + Cl* → TiCl3*", "rev-vdW-DF2": [-0.54, 0.37, 8.4, 9.1, 9.5], "r²SCAN+rVV10": [-0.53, 0.43, 7.6, 8.5, 9.0], "optB88-vdW": [-0.49, 0.38, 8.2, 8.9, 9.4], "RPBE": [-0.41, 0.52, 6.7, 7.7, 8.4], "bonds_at_the_saddle": "Ti–Cl 3.52 Å", "log10_prefactor": 12.3}, {"step": "TiCl3* + Cl* → TiCl4*", "rev-vdW-DF2": [-0.96, 0.27, 9.1, 9.6, 9.9], "r²SCAN+rVV10": [-0.88, 0.43, 7.4, 8.2, 8.7], "optB88-vdW": [-0.92, 0.28, 8.9, 9.5, 9.8], "RPBE": [-0.67, 0.46, 7.1, 7.9, 8.5], "bonds_at_the_saddle": "Ti–Cl 3.87 Å", "log10_prefactor": 11.9}, {"step": "2 NH2* → NH3* + NH*", "rev-vdW-DF2": [0.42, 0.42, 8.0, 8.9, 9.6], "r²SCAN+rVV10": [0.51, 0.51, 7.0, 8.1, 8.9], "optB88-vdW": [0.43, 0.43, 7.8, 8.8, 9.5], "RPBE": [0.42, 0.46, 7.8, 8.5, 9.0], "bonds_at_the_saddle": "N–H 1.29 Å, N–H 1.34 Å", "log10_prefactor": 12.6}, {"step": "NH2* + NH* → NH3* + N*", "rev-vdW-DF2": [0.68, 0.83, 3.1, 4.5, 5.5], "r²SCAN+rVV10": [0.97, 1.08, 0.4, 2.3, 3.6], "optB88-vdW": [0.91, 1.07, 0.5, 2.4, 3.7], "RPBE": [1.06, 1.3, -1.9, 0.4, 2.0], "bonds_at_the_saddle": "N–H 1.23 Å, N–H 1.40 Å", "log10_prefactor": 11.8}, {"step": "NH3* → NH3(g)", "times": "2", "rev-vdW-DF2": [0.86, 0.86, 7.0, 8.4, 9.3], "r²SCAN+rVV10": [0.93, 0.93, 6.2, 7.7, 8.8], "optB88-vdW": [0.89, 0.89, 6.7, 8.1, 9.1], "RPBE": [0.37, 0.37, 12.2, 12.7, 13.0], "log10_prefactor": 15.9}, {"step": "Ti* → Ti(s)", "reaction_energy_eV": {"rev-vdW-DF2": -2.1, "r²SCAN+rVV10": -2.35, "optB88-vdW": -2.06, "RPBE": -2.4}}, {"step": "Ti(s) + N* → TiN(s)", "reaction_energy_eV": {"rev-vdW-DF2": -4.82, "r²SCAN+rVV10": -5.01, "optB88-vdW": -4.89, "RPBE": -4.43}}]}]}, "competing_reactions": {"fastest_steps_of_each_reactant_and_ligand": {"Ti(N(CH3)2)2Cl2*": [{"step": "Ti(N(CH3)2)2Cl2* → Ti(N(CH3)2)2Cl* + Cl*", "rev-vdW-DF2": [0.94, 1.12, 1.8, 3.9, 5.3], "r²SCAN+rVV10": [0.99, 1.18, 1.2, 3.3, 4.9], "optB88-vdW": [0.94, 1.12, 1.9, 3.9, 5.4], "RPBE": [0.57, 1.03, 2.8, 4.7, 6.0], "bonds_at_the_saddle": "Ti–Cl 3.60 Å", "log10_prefactor": 13.7}, {"step": "Ti(N(CH3)2)2Cl2* + H* → Ti(N(CH3)2)Cl2* + HN(CH3)2*", "note": "Its top is the highest of several saddles.", "rev-vdW-DF2": [0.46, 1.36, -0.7, 1.8, 3.6], "r²SCAN+rVV10": [0.75, 1.58, -3.0, -0.1, 2.0], "optB88-vdW": [0.57, 1.48, -2.0, 0.8, 2.8], "RPBE": [0.02, 1.07, 2.4, 4.4, 5.9], "bonds_at_the_saddle": "Ti–N 2.08 Å, N–H 1.33 Å", "log10_prefactor": 13.8}, {"step": "Ti(N(CH3)2)2Cl2* → Ti(CH3NCH2)(N(CH3)2)Cl2* + H*", "values": "as above"}, {"step": "Ti(N(CH3)2)2Cl2* → Ti(N(CH3)2)2Cl2(g)", "rev-vdW-DF2": [3.38, 3.38, -12.7, -6.6, -2.4], "r²SCAN+rVV10": [3.93, 3.93, -18.6, -11.5, -6.5], "optB88-vdW": [3.62, 3.62, -15.3, -8.7, -4.2], "RPBE": [0.64, 0.64, 13.0, 13.1, 13.1], "log10_prefactor": 23.1}], "N2H4*": [{"step": "N(CH3)2* + N2H4* → HN(CH3)2* + NH2NH*", "rev-vdW-DF2": [-0.26, 0.0, 13.0, 13.1, 13.1], "r²SCAN+rVV10": [-0.29, 0.0, 13.0, 13.1, 13.1], "optB88-vdW": [-0.27, 0.0, 13.0, 13.1, 13.1], "RPBE": [-0.25, 0.0, 13.0, 13.1, 13.1], "bonds_at_the_saddle": "N–H 1.24 Å, N–H 1.39 Å", "log10_prefactor": 13.1}, {"step": "N2H4* → 2 NH2*", "values": "as above"}, {"step": "N2H4* → N2H4(g)", "rev-vdW-DF2": [1.09, 1.09, 6.3, 8.1, 9.3], "r²SCAN+rVV10": [1.19, 1.19, 5.2, 7.2, 8.6], "optB88-vdW": [1.13, 1.13, 5.8, 7.7, 9.0], "RPBE": [0.27, 0.27, 13.0, 13.1, 13.1], "log10_prefactor": 17.7}], "N(CH3)2*": [{"step": "N(CH3)2* + N2H4* → HN(CH3)2* + NH2NH*", "values": "as above"}, {"step": "N(CH3)2* → CH3NCH2* + H*", "values": "as above"}]}, "the_precursor_alone": {"about": "One dose and purge of the precursor on the clean face at 400 °C, in rev-vdW-DF2's simulation.", "gases_given_off_less_taken_up_per_nm2": {"CH3NCH2(g)": 5.2, "Ti(N(CH3)2)2Cl2(g)": -2.7, "H2(g)": 2.6, "TiCl3(g)": 0.029}, "left_on_each_nm2": {"TiCl2*": 1.6, "TiCl4*": 0.44, "Ti*": 0.33, "TiCl3*": 0.087}, "one_of_its_routes": "Ti(N(CH3)2)2Cl2(g) → TiCl2* + 2 CH3NCH2(g) + H2(g)", "steps": [{"step": "Ti(N(CH3)2)2Cl2(g) → Ti(N(CH3)2)2Cl2*", "values": "as above"}, {"step": "Ti(N(CH3)2)2Cl2* → Ti(CH3NCH2)(N(CH3)2)Cl2* + H*", "values": "as above"}, {"step": "Ti(CH3NCH2)(N(CH3)2)Cl2* → Ti(N(CH3)2)Cl2* + CH3NCH2*", "values": "as above"}, {"step": "Ti(N(CH3)2)Cl2* → TiCl2* + N(CH3)2*", "values": "as above"}, {"step": "N(CH3)2* → CH3NCH2* + H*", "values": "as above"}, {"step": "CH3NCH2* → CH3NCH2(g)", "times": "2", "values": "as above"}, {"step": "2 H* → H2*", "rev-vdW-DF2": [-0.61, 0.27, 9.3, 9.9, 10.3], "r²SCAN+rVV10": [-0.36, 0.49, 7.0, 8.0, 8.7], "optB88-vdW": [-0.51, 0.43, 7.6, 8.5, 9.1], "RPBE": [-0.54, 0.39, 8.1, 8.9, 9.4], "bonds_at_the_saddle": "H–H 1.19 Å", "log10_prefactor": 12.3}, {"step": "H2* → H2(g)", "rev-vdW-DF2": [0.12, 0.12, 13.0, 13.1, 13.1], "r²SCAN+rVV10": [0.17, 0.17, 12.6, 12.7, 12.8], "optB88-vdW": [0.13, 0.13, 13.0, 13.1, 13.1], "RPBE": [-0.07, 0.0, 13.0, 13.1, 13.1], "log10_prefactor": 14.1}]}, "by_thermodynamics": {"about": "Each reactant's most favourable overall reaction by itself or with the film, whatever its rate, among the calculated solids and this network's gases, by rev-vdW-DF2's free energy at 300 °C.", "Ti(N(CH3)2)2Cl2": {"reaction": "Ti(N(CH3)2)2Cl2(g) → 1/2 TiN(s) + C(s) + 1/2 TiCl4(g) + 3/4 N2(g) + 3 CH4(g)", "electronic energy, and free energy at 200, 300 and 400 °C with each gas at 1 bar, in eV": {"rev-vdW-DF2": [-1.68, -3.88, -4.27, -4.66], "r²SCAN+rVV10": [-1.72, -3.92, -4.32, -4.71], "optB88-vdW": [-1.69, -3.89, -4.29, -4.68], "RPBE": [-2.0, -4.2, -4.6, -4.99]}, "agreement": "The functionals agree on the sign at 300 °C, where they differ by up to 0.33 eV, or 8% of its mean size."}, "N2H4": {"reaction": "N2H4(g) → 2 H2(g) + N2(g)", "electronic energy, and free energy at 200, 300 and 400 °C with each gas at 1 bar, in eV": {"rev-vdW-DF2": [-0.21, -1.88, -2.13, -2.38], "r²SCAN+rVV10": [-0.06, -1.73, -1.98, -2.23], "optB88-vdW": [-0.34, -2.0, -2.25, -2.51], "RPBE": [-0.4, -2.07, -2.32, -2.57]}, "agreement": "The functionals agree on the sign at 300 °C, where they differ by up to 0.34 eV, or 16% of its mean size."}}, "decomposition_in_the_gas": {"method": "Single points in Gaussian bases in our DFT code, on PBE0-D3(BJ) structures, for the single steps that a search with the learned potential OrbMol-v2 found likeliest. Saddles have transition-state theory's rates, and bonds that break without one a ceiling, from rejoining at every collision. The rates are for 10 Pa of the vapour in 100 Pa of N2, and are forward ones alone, so less is lost where the products rejoin. Surfaces, chains and routes of several steps aren't counted, and can be far faster. Against 5 measured rates of silanes' and aluminium alkyls' eliminations at high pressure, the rates were off by a mean factor of 18.1 in ωB97M-V, 19.8 in PBE0-D3(BJ) and 86.0 in r²SCAN-D4. As free-energy barriers, in ωB97M-V, 8 differences between them of over 0.2 eV (0.68 on average) were 29% off, and 100% had the right sign. So ωB97M-V missed our pass mark (tenfold, with differences under 50% off and 85% right in sign). No transition metal's rate was checked, nor the slowing at low pressure. These rates aren't in the simulation.", "Ti(N(CH3)2)2Cl2": {"fastest_at_400_°C": "Ti(N(CH3)2)2Cl2 → Ti(CH3NCH2)Cl2 + HN(CH3)2", "log10 of the calculated channels' forward rate per second at 200, 300 and 400 °C": {"ωB97M-V": [-5.5, -2.4, -0.1], "PBE0-D3(BJ)": [-4.7, -1.2, 0.9], "r²SCAN-D4": [-6.1, -1.7, 0.5], "ωB97M(2)": [-5.4, -2.3, -0.1], "CCSD(T)": [-5.7, -2.2, 0.0]}}, "N2H4": {"fastest_at_400_°C": "N2H4 → 2 NH2", "doubts": ["The total lacks N2H4 → NHNH + H2, which has no rate but may be faster."], "log10 of a ceiling on the calculated channels' forward rate per second at 200, 300 and 400 °C": {"ωB97M-V": [-16.7, -11.6, -8.0], "PBE0-D3(BJ)": [-16.1, -11.1, -7.6], "r²SCAN-D4": [-13.5, -9.0, -5.9], "ωB97M(2)": [-16.8, -11.7, -8.1], "CCSD(T)": [-15.6, -10.7, -7.3]}}}}, "simulated_growth": {"about": "Simulated every 25 °C. Growth is the metal's atoms a nm² in the last cycle, and counts from 0.15. It's unlimited, as in chemical vapour deposition, if it's over 30 or if a dose of the precursor by itself still deposits over a quarter as much after 200 to 1,900 s of it, on the shared steps, which lack any traps or routes that this cycle's add. That deposit may then still be changing, by tenfold or more. What one reactant deposits otherwise is named at about that share, and etching is a net loss of the metal. Such rates assume an endless supply of gas. Self-limited growth needn't be saturated, since the cycle may clear the residues that stop a reactant by itself. A window is where growth is self-limited, the metal's share of the deposit is within 9 at.% of the film's, the precursor doesn't go on depositing with its residues, and no foreign solid is named. One is named only if it's favoured at the end of every dose (in unlimited growth, of the precursor's), among the elements and the incomplete set of compounds, nearly all binary, that were calculated. The face also has to hold over one atom a nm² of each of its foreign elements, even if only in whole ligands, so a solid may be favoured within a window too. Of several, the one that gains most for each of its atoms is named, though another may be more stable. All four functionals put every checked deposition from a halide, a carbonyl or RuO4 too far uphill, by about half of its enthalpy's mean size, so a lack of growth, or etching, may be false even where they agree.", "doubt": "On a nitride the model has only some of the states through which a real cycle may run, and the metal has to lose its halogens and organic ligands before it joins the film. That can decide the outcome, so a lack of growth may be false. What the precursor deposits by itself may be the film, or a solid that would soon cover the face, though it grows at this face's rates. The precursor's carbon has no sink in the model's main runs, so any that stays shuts the face, and limits the growth by assumption. A lack of deposition by the precursor alone, or a window's upper end, is therefore no sign that it's stable. In the other limit, if its carbon can also become graphite with no barrier, which may be too easy, the precursor alone first goes on depositing at 450 °C in rev-vdW-DF2. Only bare C atoms and chains become graphite, so any other fragments can jam the face, and delay that by over 100 K.", "rev-vdW-DF2": {"outcomes": {"50 to 425 °C": "no growth of TiN", "450 to 650 °C": "unlimited growth"}, "°C": [100, 150, 200, 250, 300, 350, 400], "Ti in a cycle": [0, 0, 0, 0, 0, 0.0093, 0.048], "N in a cycle": [0, 0, 0, 0, 0, 0.0093, 0.048], "Ti from the precursor alone, with no sink for its carbon": [0, 0, 0, 0, 0, 0.015, 0.062], "Ti from the precursor alone, if its residues can form solids, and its carbon graphite, with no barrier": [0, 0, 0, 0, 0, 0.015, 0.062], "still_changing_in_the_last_cycle": "350 °C", "C left in broken ligands by its first dose": [0, 0, 0, 0.026, 0.22, 0.62, 0.2], "at_400_°C_where_the_cycles_give_no_growth": {"left_on_each_nm2": {"TiCl4*": 2.1, "TiCl2*": 0.26, "TiCl3*": 0.077}, "most_limiting_step": "TiCl3* → TiCl3(g), in the dose and purge of Ti(N(CH3)2)2Cl2. Its barrier on the bare face is 3.32 eV. Made ten times faster both ways, it raises the growth a few cycles later from 0.048 to 0.2, the most of 36 tried that pile up no residue. Over the last 20 of 200 more cycles the mean growth is 0.21 with that haste, and 0.048 without."}}, "r²SCAN+rVV10": {"outcomes": {"50 to 400 °C": "no growth of TiN", "425 °C": "self-limited growth", "450 °C": "unlimited growth, with solid C favoured", "475 to 650 °C": "unlimited growth, with solid TiC favoured"}, "°C": [100, 150, 200, 250, 300, 350, 400], "Ti in a cycle": [0, 0, 0, 0, 0, 0, 0.047], "N in a cycle": [0, 0, 0, 0, 0, 0, 0.047], "Ti from the precursor alone, with no sink for its carbon": [0, 0, 0, 0, 0, 0, 0], "Ti from the precursor alone, if its residues can form solids, and its carbon graphite, with no barrier": [0, 0, 0, 0, 0, 0, 0], "C left in broken ligands by its first dose": [0, 0, 0, 0.047, 0.68, 1.7, 1.6]}, "optB88-vdW": {"outcomes": {"50 to 400 °C": "no growth of TiN", "425 to 650 °C": "unlimited growth"}, "°C": [100, 150, 200, 250, 300, 350, 400], "Ti in a cycle": [0, 0, 0, 0, 0, 0, 0.065], "N in a cycle": [0, 0, 0, 0, 0, 0, 0.065], "Ti from the precursor alone, with no sink for its carbon": [0, 0, 0, 0, 0, 0.019, 0.078], "Ti from the precursor alone, if its residues can form solids, and its carbon graphite, with no barrier": [0, 0, 0, 0, 0, 0.019, 0.078], "C left in broken ligands by its first dose": [0, 0, 0, 0.038, 0.34, 0.34, 0.018], "at_400_°C_where_the_cycles_give_no_growth": {"left_on_each_nm2": {"TiCl4*": 2.2, "TiCl2*": 0.2, "TiCl3*": 0.062}, "most_limiting_step": "TiCl3* → TiCl3(g), in the dose and purge of Ti(N(CH3)2)2Cl2. Its barrier on the bare face is 3.41 eV. Made ten times faster both ways, it raises the growth a few cycles later from 0.065 to 0.29, the most of 36 tried that pile up no residue. Over the last 20 of 200 more cycles the mean growth is 0.29 with that haste, and 0.065 without."}}, "RPBE": {"outcomes": {"50 to 650 °C": "no growth of TiN"}, "°C": [100, 150, 200, 250, 300, 350, 400], "Ti in a cycle": [0, 0, 0, 0, 0, 0, 0], "N in a cycle": [0, 0, 0, 0, 0, 0, 0], "Ti from the precursor alone, with no sink for its carbon": [0, 0, 0, 0, 0, 0, 0], "Ti from the precursor alone, if its residues can form solids, and its carbon graphite, with no barrier": [0, 0, 0, 0, 0, 0, 0], "C left in broken ligands by its first dose": [0, 0, 0, 0, 0, 0, 0], "at_400_°C_where_the_cycles_give_no_growth": {"left_on_each_nm2": {"NH*": 0.14}, "most_limiting_step": "Ti(N(CH3)2)2Cl2* → Ti(N(CH3)2)2Cl* + Cl*, in the dose and purge of Ti(N(CH3)2)2Cl2. Its barrier on the bare face is 1.03 eV. Made ten times faster both ways, it raises the growth a few cycles later from 1.2e-07 to 1.1e-06, the most of 39 tried that pile up no residue. Over the last 20 of 200 more cycles the mean growth is 1.1e-06 with that haste, and 1.2e-07 without."}}, "rev-vdW-DF2, if every adsorbate crowds every other": {"50 to 375 °C": "no growth of TiN", "400 to 650 °C": "unlimited growth"}, "rev-vdW-DF2, if a metal atom can join or leave the film with one halogen, as at a kink": {"50 to 425 °C": "no growth of TiN", "450 to 650 °C": "unlimited growth"}}, "one_simulated_cycle": {"about": "Cycle 49 of rev-vdW-DF2's simulation at 400 °C, on each nm². Only the largest amounts are given.", "doses": [{"dose": "Ti(N(CH3)2)2Cl2", "gases_given_off_less_taken_up": {"CH3NCH2(g)": 0.28, "Ti(N(CH3)2)2Cl2(g)": -0.14, "H2(g)": 0.14, "TiCl3(g)": 0.088}, "left_after_its_purge": {"TiCl4*": 2.1, "TiCl2*": 0.32, "TiCl3*": 0.085}, "change_in_solids": {}}, {"dose": "N2H4", "gases_given_off_less_taken_up": {"NH3(g)": 7400000, "N2H4(g)": -5600000, "N2(g)": 1800000, "NHNH(g)": 11000, "H2(g)": 0.086}, "left_after_its_purge": {"TiCl4*": 2.1, "TiCl2*": 0.26, "TiCl3*": 0.077}, "change_in_solids": {"TiN(s)": 0.048}}]}, "simulated_window_up_to_400_°C": {"rev-vdW-DF2": "none", "r²SCAN+rVV10": "none", "optB88-vdW": "none", "RPBE": "none", "agreement": "No functional has one.", "rev-vdW-DF2, if every adsorbate crowds every other": "none", "rev-vdW-DF2, if the steps whose tops weren't found have no barrier": "none", "rev-vdW-DF2, if a metal atom can join or leave the film with one halogen, as at a kink": "none"}}